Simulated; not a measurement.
{"formula": "La2Fe2Si2B", "space_group": "C2/m", "property": "plasma frequency and Fermi velocity", "method": {"name": "r²SCAN", "program": "The DFT code and BoltzTraP2 26.3.1", "known_error": "In our tests on 28 metals, its plasma frequencies missed the measured ones by 13% in the median and were mostly too high, most of all in the magnets Fe and FeSn, at 1.7 and 2.6 times the measured."}, "notes": ["BoltzTraP2 interpolated the bands from 457 irreducible k-points. The sums over the Fermi surface are at 300 K, without spin–orbit coupling. The plasma frequency is Drude's, unscreened. All electrons are taken to have one mean free path λ, which isn't calculated. Correlations that make electrons heavier are left out.", "These are the figures of the magnetic order that is given, and can change much with that order.", "The remaining notes are on the crystal's structure and ground state.", "r²SCAN puts the magnetic metals Cr, Fe and Co too low in energy beside many of their compounds, so one that has been made can seem unstable, most of all where that element is among its competing phases.", "r²SCAN can give a metal moments that are too large, or that the real one lacks, and can choose the wrong order."], "structure": {"cell": {"a": 11.217, "b": 4.155, "c": 7.269, "beta": 129.72}, "sites": [["La", "4i", 0.4425, 0, 0.6969], ["Fe", "4i", 0.1999, 0, 0.0883], ["Si", "4i", 0.1912, 0, 0.7624], ["B", "2a", 0, 0, 0]], "relaxed_in": "r²SCAN", "starting_structure": "a guess, made by putting other elements into a structure that a learned potential had relaxed, and scaling its cell"}, "values": {"plasma_frequency_eV": 1.79, "rms_fermi_velocity_1e5_m_per_s": 2.55, "resistivity_times_mean_free_path_1e-16_ohm_m2": 42.9, "lowest_plasma_frequency_eV": 1.0, "highest_plasma_frequency_eV": 2.33, "resistivity_times_mean_free_path_along_best_axis_1e-16_ohm_m2": 26.7, "resistivity_times_mean_free_path_along_worst_axis_1e-16_ohm_m2": 118}, "ground_state": {"method": "r²SCAN", "program": "dft", "energy_above_hull_meV_per_atom": 101, "magnetic_order": "antiferromagnetic"}, "notes_on_the_results": {"notes": ["The plasma frequency is 2.33 eV along b, 1.78 at 5° from the normal to the bc plane and 1.00 at 5° from c, with a root mean square of 1.79. On their own k-mesh, these sums have 0.35 states per eV and atom at the Fermi level.", "The resistivity times λ is 26.7 × 10⁻¹⁶ Ω m² along b, 41.5 at 9° from the normal to the bc plane and 118 at 9° from c, with a harmonic mean of 42.9."]}, "run_times": {"this_property": ["r²SCAN single point with band energies, 3 runs (7 atoms, 672 k-points, spin-polarised): from 39 s (bands at 163 k-points) to 44 s (bands at 320 k-points) on 16 vCPUs (AMD EPYC), summing to 2.0 min.", "BoltzTraP2, band interpolation and Boltzmann transport, 2 runs (7 atoms, 10 bands): 4 s (163 irreducible k-points) and 4 s (457 irreducible k-points) on 4 vCPUs (AMD EPYC).", "Together these used 33 vCPU-minutes."]}}